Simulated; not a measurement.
{"formula": "LaCo2Zn", "space_group": "Pmma", "property": "orbital make-up of the electronic states", "method": {"name": "r²SCAN, with Löwdin's projections of the states", "program": "our DFT code", "known_error": "In our tests on 61 crystals, our DFT code and VASP agreed within 0.05 eV on a centre and 1 point on a share nine times in ten, but another choice of orbitals often changes a share by 10 to 60% of itself, and typically moves a centre by 0.1 eV, or by 0.3 for an early metal's d and 0.7 for a metal's p."}, "notes": ["Our DFT code projects the states on free atoms' orbitals, made orthogonal by Löwdin's method, and our own script averages over energy, so counts and shares are approximate.", "A shell's centre is the mean energy of the middle 80% of its filled states, over all its element's atoms, and its marks are the means around their 10% and 90% points. Its count includes its share of the bonds, so a formally empty shell has one too.", "In our tests against measurement (in arXiv:1505.05245 and arXiv:2007.11150), r²SCAN put the d states of Zn and Cd 1.6 to 3.2 eV too high.", "Energies are from the Fermi level, and states are counted down to −12 eV, or −17 for La 5d and Zn 3d. A shell may have gaps between its marks, so its centre is a mean and needn't be a level. Weight in a distant band can pull a mark far out, and the centre too.", "Densities of states are of both spins, and are converged to about 5%, except beside narrow peaks and in dips. Those at the Fermi level are averaged over about 0.1 eV, so beside a steep edge they take in its tail.", "The rest of the states lies in shells that aren't named, such as most elements' outer s, or in no orbital, as between the atoms. Most metals' empty p shells aren't projected on, so their neighbours' counts and shares take in part of that weight.", "The d shell of La is wide enough to take in part of the neighbours' states, so its weight in the filled states and at the Fermi level can be too high.", "The f shell of La is empty in the free atom, so its count is mixed in from other states, and its weight in the filled states and at the Fermi level depends much on the projection.", "The remaining notes are on the crystal's structure and ground state.", "r²SCAN can give a metal moments that are too large, or that the real one lacks, and can choose the wrong order."], "caution": "The crystal's structure or ground state is in some doubt; see the notes after the results.", "structure": {"cell": {"a": 5.017, "b": 3.978, "c": 7.219}, "sites": [["La", "2e", 0.25, 0, 0.3231], ["Co", "2b", 0, 0.5, 0], ["Co", "2e", 0.25, 0, 0.9276], ["Zn", "2f", 0.25, 0.5, 0.6911]], "relaxed_in": "r²SCAN", "starting_structure": "a calculated one from the Alexandria database"}, "values": {"filled_shells": {"La 5d": {"electrons_per_atom": 2.7, "centre_eV": -2.19, "lower_mark_eV": -5.3, "upper_mark_eV": -0.4}, "La 4f": {"electrons_per_atom": 0.2, "centre_eV": -1.57, "lower_mark_eV": -4.3, "upper_mark_eV": -0.2}, "Co 3d": {"electrons_per_atom": 7.8, "centre_eV": -2.72, "lower_mark_eV": -4.4, "upper_mark_eV": -1.1}, "Zn 3d": {"electrons_per_atom": 9.9, "centre_eV": -7.37, "lower_mark_eV": -7.5, "upper_mark_eV": -7.2}}, "states_at_the_fermi_level_per_eV_per_atom": 0.44, "mean_states_per_eV_per_atom_in_ranges_from_the_fermi_level": {"−1.5 to 0 eV": 0.73, "−0.3 to 0 eV": 0.54, "0 to 0.3 eV": 0.65, "0 to 1.5 eV": 1.03}, "shares_at_the_fermi_level_percent": {"Co 3d": 38, "La 5d": 33, "La 4f": 4, "the rest": 24}, "states_at_the_fermi_level_per_eV_per_atom_of_its_element": {"La 5d": 0.59, "La 4f": 0.075, "Co 3d": 0.34, "Zn 3d": 0.008}}, "ground_state": {"method": "r²SCAN", "program": "our DFT code", "energy_above_hull_meV_per_atom": 0, "magnetic_order": "ferromagnetic", "kind_of_order_is_decided_in_this_method": false}, "notes_on_the_results": {"notes": ["Within 1.5 eV of the Fermi level the density of states, per eV and atom and averaged over about 0.1 eV, is highest (1.44) at +0.60 eV. Within 1.5 eV of the Fermi level it is lowest (0.44) at the Fermi level.", "The remaining notes are on the crystal's structure and ground state.", "The magnetic order is undecided, since the lowest states are too close to rank with confidence."]}, "run_times": {"this_property": ["Our DFT code, r²SCAN single point with density of states (8 atoms, 315 k-points, 1,989-point k-mesh for the density of states, spin-polarised): 49 s on 16 vCPUs (AMD EPYC)."]}}